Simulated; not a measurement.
{"material": "amorphous SiO₂/largely crystalline HfO₂ with an oxide layer of 75% C and 25% Dy", "family": "dipole layers between amorphous silica and largely crystalline hafnia", "design": {"dopant": "Dy", "codopant": "C", "share": 75}, "added_cations_1e14_per_cm2": {"C": 5.44, "Dy": 1.81}, "method": "Learned potentials made this structure. NEP89 quenched the two films, and PET-MAD relaxed them, and then, with every mass set to 25 u, melted the middle of the stack at 5000 K, held it at 3200 K for 4.5 ps, cooled it to 1400 K in 9 ps and then to 100 K, and relaxed it. r²SCAN in our DFT code at 500 eV (PAW, Γ point, dipole correction) then relaxed it for up to 12 steps, towards 0.12 eV/Å. Atoms tagged 0 stayed where the potentials put them, and those tagged 2 moved as one body. The undoped stacks' and crystalline oxides' values were calculated beforehand in our DFT code, with the same PAW files. A threshold shift is the vacuum step of a blank, which is the same stack with a layer of HfO₂, less this stack's. The learned potential is poor for open 4f shells, so it melted Y in place of Dy, and only the DFT relaxation tells the two apart. There Dy is trivalent, with its 4f electrons held in the core, so their levels are left out of the gap. In trials with C alone, no chain of bonds joined the silica to the hafnia in 12 of 16 cells. The shift of such a cell is that of two separate faces with the oxide between them, and not of a bonded gate stack. About half of the carbon was free CO₂.", "check_against_measurements": "This method missed its check: for six elements, differences between mean shifts were 0.32 V off, where 0.25 was allowed and predicting no change gives 0.44. That supports a large change's direction, and not its size. The other quantities are unchecked. No measured shift was compared for C. Measured with Dy alone, in other stacks: about −0.25 V from a 1 nm cap, of which an unknown share reached the interface (Van Elshocht et al., Journal of Vacuum Science and Technology B 27, 209, 2009).", "limits": "There is no silicon channel, gate metal or fixed charge, and the layer was put at the interface by hand. The potentials have no explicit long-range electrostatics. PET-MAD's energies favour large dipoles more than r²SCAN's do, so it probably exaggerates differences between layers. The slab's free faces can set its gap. The melt's height is fixed by an assumed volume for each oxide, which the added thickness mostly repeats.", "note": "This is one small glass. Its step scatters from glass to glass by 0.6 to 1.2 V, depending on the layer, so only the mean of many is a prediction. A state's shares are as our DFT code divides it among the atoms, and another division would give other shares.", "caution": "Some of these results are doubtful; see the notes after them.", "zero_of_the_shifts": "The blank only adds HfO₂ to HfO₂, which should shift nothing, yet its vacuum step lies 0.26 ± 0.05 V from that of the stack with no layer, for an unknown cause. So the zero of these shifts is unsure by about that much, and those from the blank were mostly more negative than the measured ones.", "r2SCAN": {"vacuum_step_hafnia_less_silica_eV": -0.704, "slab_gap_eV": 4.539, "highest_filled_state_shares": {"O": 0.95, "Si": 0.0, "Hf": 0.05, "C": 0.0, "Dy": 0.0}, "lowest_empty_state_shares": {"O": 0.43, "Si": 0.01, "Hf": 0.51, "C": 0.03, "Dy": 0.01}, "threshold_shift_V": -0.94, "largest_force_left_eV_per_angstrom": 1.474, "dopants": {"C": {"effective_coordination_number": 2.32, "oxygen_bond_angstrom": 1.202, "share_of_its_oxygens_on_Si": 0.0, "share_of_its_oxygens_on_Hf": 0.36}, "Dy": {"effective_coordination_number": 5.63, "oxygen_bond_angstrom": 2.274, "share_of_its_oxygens_on_Si": 0.23, "share_of_its_oxygens_on_Hf": 0.46}}, "Si_O_Si_bridges": 47, "oxygens_on_one_Si": 2, "O_O_bonds": 0}, "structure_from_the_learned_potentials": {"cell_angstrom": [10.5, 10.5, 30.0], "elements": "O O O O O O Si Si Si O O O Si O Si Si Si Si O O O O O Si O O O Si O O Si O O O Si O O O Si O O Si O O O O O Si Si O Si O O O O O Si O O Si O Si O Si Si Si O O Si O O O O Hf Hf O Hf Hf O O Hf O O O Hf O O O O O O O Hf O Hf O O O O O Hf Hf O O O Hf Hf Hf O Hf O Hf O O O Hf O Hf O O O O O Hf O O O O O Hf O O Hf O Hf O O O Hf O O Hf Hf O O O O C O O C Dy Dy O O C C O O O O C C O O O O", "tags": "11001100000011010001100001110101101101101100000100001011100001010101011112222112122221212122212121222122211211112112121221211112221211111111221211111111111111111111111", "positions_angstrom": [[0.898, 5.028, 11.976], [3.125, 5.362, 10.586], [2.245, 6.961, 5.947], [9.739, 0.756, 5.16], [10.481, 5.352, 14.765], [7.308, 10.195, 9.957], [4.377, 3.445, 6.728], [8.325, 4.834, 6.509], [2.793, 5.748, 6.875], [3.972, 4.904, 6.096], [1.731, 2.239, 8.798], [9.006, 8.667, 5.488], [4.959, 0.263, 12.088], [3.965, 9.574, 12.659], [6.05, 4.673, 8.736], [7.775, 0.285, 11.409], [5.438, 9.182, 6.565], [8.047, 7.608, 6.285], [8.058, 1.578, 6.931], [0.574, 1.134, 10.998], [3.516, 7.874, 10.557], [2.16, 9.079, 7.698], [0.265, 2.458, 6.737], [9.608, 6.411, 8.52], [4.755, 3.789, 8.289], [6.916, 3.937, 9.914], [2.699, 7.451, 13.171], [0.242, 10.089, 11.199], [3.973, 8.956, 5.889], [8.676, 4.362, 11.879], [6.451, 1.424, 6.809], [7.848, 1.911, 11.368], [2.284, 2.969, 11.2], [10.213, 9.863, 7.367], [10.032, 4.764, 11.061], [10.407, 3.508, 10.108], [1.187, 9.284, 5.29], [5.453, 6.04, 9.47], [4.795, 3.188, 13.333], [9.506, 5.06, 7.621], [9.618, 6.018, 10.098], [2.473, 4.468, 11.751], [5.422, 9.258, 8.208], [1.712, 4.614, 7.347], [3.032, 2.526, 6.615], [6.487, 8.022, 6.158], [5.645, 2.652, 6.097], [3.883, 6.48, 9.711], [9.346, 2.083, 6.071], [3.34, 6.514, 8.188], [2.411, 8.58, 6.162], [6.914, 4.845, 7.355], [6.535, 10.415, 12.432], [8.411, 7.38, 7.894], [0.284, 9.388, 9.778], [9.214, 10.087, 11.808], [1.111, 2.436, 10.257], [0.404, 7.352, 8.291], [8.251, 6.157, 5.572], [1.647, 2.975, 7.369], [6.047, 0.08, 6.005], [2.899, 8.473, 11.961], [5.942, 1.275, 8.342], [7.36, 3.474, 11.423], [10.173, 9.781, 5.746], [5.853, 10.44, 9.248], [8.738, 3.546, 5.587], [4.797, 0.195, 10.462], [0.667, 8.96, 8.311], [6.158, 3.688, 12.507], [1.46, 9.327, 11.977], [4.52, 1.676, 12.713], [2.452, 5.573, 17.305], [2.093, 4.426, 23.307], [9.09, 4.42, 23.313], [0.341, 0.284, 23.016], [0.346, 7.009, 24.409], [7.278, 7.982, 20.642], [5.575, 9.384, 21.176], [7.344, 5.535, 23.029], [9.05, 0.169, 19.636], [7.344, 0.286, 23.023], [5.595, 5.866, 24.84], [0.325, 3.006, 22.825], [3.842, 1.756, 24.408], [9.072, 6.879, 21.022], [2.091, 0.616, 24.826], [7.644, 6.116, 14.73], [5.59, 3.054, 24.793], [2.006, 9.451, 21.059], [2.101, 8.309, 24.772], [3.86, 8.258, 22.82], [0.337, 1.758, 24.408], [0.192, 9.337, 19.192], [3.851, 7.011, 24.408], [0.365, 4.106, 19.248], [9.097, 8.306, 24.786], [7.484, 6.587, 19.12], [2.097, 5.869, 24.832], [2.085, 3.056, 24.775], [5.596, 9.671, 23.304], [0.319, 7.992, 20.708], [9.093, 0.611, 24.833], [3.846, 0.286, 23.014], [5.601, 8.308, 24.783], [7.401, 2.749, 20.752], [5.681, 0.312, 19.577], [5.596, 4.42, 23.316], [2.162, 6.904, 20.924], [3.972, 2.849, 20.626], [2.076, 4.103, 21.191], [5.857, 5.291, 19.253], [5.588, 0.611, 24.831], [2.278, 1.649, 20.458], [0.301, 6.602, 19.175], [7.34, 1.757, 24.415], [3.862, 9.77, 19.246], [9.092, 9.67, 23.306], [5.671, 4.145, 21.099], [9.099, 5.864, 24.837], [3.85, 3.007, 22.827], [0.181, 1.322, 19.096], [3.848, 5.533, 23.024], [1.854, 0.065, 19.189], [9.142, 1.606, 21.072], [5.628, 1.573, 21.118], [4.699, 1.977, 18.802], [9.084, 3.054, 24.791], [7.338, 3.004, 22.83], [2.094, 9.675, 23.3], [9.063, 9.384, 21.193], [0.342, 5.532, 23.023], [3.801, 8.226, 20.645], [1.952, 9.726, 17.015], [0.419, 2.702, 20.673], [9.131, 4.144, 21.194], [7.31, 9.418, 19.232], [7.51, 4.076, 19.245], [1.98, 5.407, 19.547], [5.387, 6.953, 20.462], [0.34, 8.257, 22.823], [7.348, 7.011, 24.415], [9.141, 5.423, 19.588], [7.35, 8.255, 22.825], [3.299, 7.048, 18.671], [0.641, 7.509, 15.285], [2.977, 0.338, 15.382], [1.171, 2.786, 15.266], [4.912, 3.153, 14.92], [7.435, 1.378, 19.193], [8.508, 3.904, 16.806], [4.219, 3.365, 16.981], [2.831, 8.618, 14.929], [3.537, 4.226, 12.954], [9.05, 4.873, 17.174], [3.124, 6.66, 17.442], [2.503, 0.314, 16.566], [0.28, 2.144, 14.914], [3.775, 4.376, 19.284], [2.56, 1.302, 17.379], [2.056, 3.45, 15.618], [6.557, 6.405, 14.45], [0.313, 6.418, 15.018], [5.493, 4.964, 17.39], [5.479, 6.713, 14.152], [3.567, 7.323, 16.461], [8.016, 2.94, 16.421]]}, "structure_after_r2SCAN": {"cell_angstrom": [10.5, 10.5, 30.0], "elements": "O O O O O O Si Si Si O O O Si O Si Si Si Si O O O O O Si O O O Si O O Si O O O Si O O O Si O O Si O O O O O Si Si O Si O O O O O Si O O Si O Si O Si Si Si O O Si O O O O Hf Hf O Hf Hf O O Hf O O O Hf O O O O O O O Hf O Hf O O O O O Hf Hf O O O Hf Hf Hf O Hf O Hf O O O Hf O Hf O O O O O Hf O O O O O Hf O O Hf O Hf O O O Hf O O Hf Hf O O O O C O O C Dy Dy O O C C O O O O C C O O O O", "tags": "11001100000011010001100001110101101101101100000100001011100001010101011112222112122221212122212121222122211211112112121221211112221211111111221211111111111111111111111", "positions_angstrom": [[0.927, 5.048, 11.935], [3.154, 5.376, 10.579], [2.245, 6.961, 5.947], [9.739, 0.756, 5.16], [11.656, 5.24, 14.682], [7.34, 10.183, 9.929], [4.377, 3.445, 6.728], [8.325, 4.834, 6.509], [2.793, 5.748, 6.875], [3.972, 4.904, 6.096], [1.731, 2.239, 8.798], [9.006, 8.667, 5.488], [5.004, 0.275, 12.058], [4.048, 9.556, 12.614], [6.05, 4.673, 8.736], [7.824, 0.286, 11.373], [5.438, 9.182, 6.565], [8.047, 7.608, 6.285], [8.058, 1.578, 6.931], [0.682, 1.102, 11.05], [3.556, 7.892, 10.516], [2.16, 9.079, 7.698], [0.265, 2.458, 6.737], [9.608, 6.411, 8.52], [4.755, 3.789, 8.289], [7.001, 3.928, 9.826], [2.945, 7.377, 13.123], [0.297, 10.063, 11.211], [3.973, 8.956, 5.889], [8.7, 4.359, 11.854], [6.451, 1.424, 6.809], [7.91, 1.908, 11.303], [2.317, 2.996, 11.184], [10.213, 9.863, 7.367], [10.063, 4.756, 11.049], [10.421, 3.468, 10.13], [1.187, 9.284, 5.29], [5.471, 6.035, 9.475], [4.864, 3.2, 13.204], [9.506, 5.06, 7.621], [9.633, 6.006, 10.089], [2.5, 4.489, 11.745], [5.422, 9.258, 8.208], [1.712, 4.614, 7.347], [3.032, 2.526, 6.615], [6.487, 8.022, 6.158], [5.645, 2.652, 6.097], [3.902, 6.491, 9.701], [9.346, 2.083, 6.071], [3.34, 6.514, 8.188], [2.411, 8.58, 6.162], [6.914, 4.845, 7.355], [6.583, 10.45, 12.402], [8.411, 7.38, 7.894], [0.283, 9.412, 9.766], [9.253, 10.086, 11.797], [1.144, 2.415, 10.273], [0.404, 7.352, 8.291], [8.251, 6.157, 5.572], [1.647, 2.975, 7.369], [6.047, 0.08, 6.005], [2.959, 8.451, 11.95], [5.942, 1.275, 8.342], [7.417, 3.467, 11.336], [10.173, 9.781, 5.746], [5.878, 10.434, 9.235], [8.738, 3.546, 5.587], [4.83, 0.192, 10.439], [0.667, 8.96, 8.311], [6.156, 3.708, 12.312], [1.498, 9.232, 11.942], [4.522, 1.693, 12.619], [3.754, 5.11, 17.052], [3.382, 4.049, 23.014], [10.379, 4.043, 23.02], [1.63, -0.093, 22.722], [1.636, 6.632, 24.115], [8.559, 7.63, 20.348], [6.867, 9.02, 20.879], [8.633, 5.158, 22.735], [10.336, -0.187, 19.334], [8.633, -0.091, 22.729], [6.885, 5.488, 24.546], [1.615, 2.629, 22.531], [5.132, 1.379, 24.115], [10.35, 6.513, 20.729], [3.38, 0.239, 24.532], [8.064, 6.531, 14.442], [6.879, 2.677, 24.499], [3.292, 9.094, 20.765], [3.39, 7.932, 24.478], [5.149, 7.881, 22.526], [1.627, 1.38, 24.114], [1.49, 8.983, 18.895], [5.14, 6.634, 24.114], [1.638, 3.753, 18.939], [10.386, 7.929, 24.492], [8.748, 6.236, 18.841], [3.386, 5.492, 24.538], [3.374, 2.679, 24.481], [6.886, 9.294, 23.01], [1.595, 7.638, 20.415], [10.382, 0.234, 24.54], [5.135, -0.091, 22.72], [6.89, 7.93, 24.49], [8.687, 2.385, 20.456], [6.963, -0.037, 19.292], [6.885, 4.043, 23.023], [3.449, 6.557, 20.632], [5.259, 2.476, 20.37], [3.332, 3.742, 20.903], [7.14, 4.925, 18.976], [6.877, 0.234, 24.538], [3.551, 1.296, 20.182], [1.575, 6.25, 18.889], [8.63, 1.38, 24.122], [5.149, 9.404, 18.957], [10.381, 9.293, 23.013], [6.969, 3.772, 20.806], [10.388, 5.487, 24.544], [5.14, 2.63, 22.534], [1.473, 0.972, 18.791], [5.137, 5.156, 22.73], [3.145, -0.288, 18.93], [10.424, 1.232, 20.767], [6.919, 1.196, 20.85], [5.957, 1.641, 18.575], [10.373, 2.677, 24.498], [8.628, 2.627, 22.537], [3.384, 9.298, 23.006], [10.35, 9.015, 20.886], [1.632, 5.155, 22.729], [5.094, 7.866, 20.362], [3.296, 9.397, 16.74], [1.687, 2.351, 20.376], [10.42, 3.77, 20.892], [8.596, 9.055, 18.936], [8.797, 3.713, 18.944], [3.242, 5.057, 19.289], [6.655, 6.596, 20.169], [1.63, 7.88, 22.529], [8.638, 6.634, 24.121], [10.411, 5.069, 19.296], [8.639, 7.878, 22.532], [4.563, 6.674, 18.345], [1.942, 7.185, 15.661], [4.565, -0.073, 15.252], [1.753, 2.12, 15.497], [5.178, 3.146, 14.743], [8.711, 1.019, 18.896], [9.47, 3.945, 16.321], [5.23, 3.122, 16.887], [3.975, 8.296, 14.768], [3.581, 4.237, 12.937], [10.084, 4.796, 16.837], [4.414, 6.224, 17.143], [3.949, -0.038, 16.353], [1.11, 1.26, 15.038], [5.049, 4.04, 19.056], [3.925, 0.962, 17.138], [2.39, 2.983, 15.952], [7.103, 7.1, 14.152], [1.558, 6.204, 15.154], [6.746, 4.569, 17.128], [6.148, 7.725, 13.822], [4.837, 6.831, 16.121], [8.939, 3.093, 15.766]]}, "notes_on_the_results": {"known_limit": "Where our DFT code holds a lanthanide's 4f shell in the core, it uses pslibrary's PAW files with an added f projector. That projector was set by agreement with VASP, so a repeat in VASP isn't wholly independent. "}, "run_times": ["melt and quench of 2 cells with the learned potential PET-MAD, 64 runs (167 atoms): 2,157 to 5,094 s each on 4 vCPUs (AMD EPYC, Intel Xeon).", "r²SCAN relaxation in our DFT code, 122 runs (167 atoms): 182 to 1,385 s each on 16 vCPUs (AMD EPYC, Intel Xeon).", "HSE06 single point in our DFT code, 4 runs (167 atoms): 470 to 719 s each on 16 vCPUs (AMD EPYC).", "r²SCAN relaxation in our DFT code (167 atoms): 643 s on 16 vCPUs (AMD EPYC)."]}